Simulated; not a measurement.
{"formula": "Cu2ZnGeSe4", "space_group": "I-42m", "property": "effective masses", "method": {"name": "r²SCAN without spin–orbit coupling or phonons, as the bare bands' conductivity masses, averaged over each edge's carriers at 300 K", "program": "The DFT code and BoltzTraP2 26.3.1", "known_error": "Our tests don't cover masses that fail their checks, or that are from a gap under 0.1 eV."}, "notes": ["Carrier masses, by BoltzTraP2 on the DFT code's bands in r²SCAN without spin–orbit coupling, whose gap is 0.09 eV. They are averaged over the carriers in all of a band edge's valleys at 300 K, with one relaxation time. The figures in these notes are only a guide, and aren't given as values.", "The remaining notes are on the crystal's structure and ground state.", "r²SCAN puts Cu's and Ag's filled d levels too high, so such a compound's gap is typically 0.6 to 1.1 eV too narrow, and can close."], "caution": "Some of these results are doubtful; see the notes after them.", "structure": {"cell": {"a": 5.578, "c": 11.192}, "sites": [["Cu", "4d", 0, 0.5, 0.25], ["Zn", "2a", 0, 0, 0], ["Ge", "2b", 0, 0, 0.5], ["Se", "8i", 0.245, 0.245, 0.3709]], "relaxed_in": "r²SCAN", "starting_structure": "a calculated one from the Materials Project"}, "values": {"electron_mass_mₑ": null, "hole_mass_mₑ": null}, "ground_state": {"method": "r²SCAN", "program": "dft", "energy_above_hull_meV_per_atom": 8, "magnetic_order": "none"}, "notes_on_the_results": {"notes": ["Electrons, whose edge lies at Γ: 0.049 mₑ in the ab plane and 0.070 along c, with a harmonic mean of 0.054. Their density-of-states mass, with all bands and valleys, is 0.042 mₑ. At the edge's own wavevector, the next band lies 1.75 eV higher. Among the states within 0.1 eV of the edge, that vertical distance falls to about 1.65 eV.", "Holes, whose edge lies at Γ: 0.56 mₑ in the ab plane and 0.63 along c, with a harmonic mean of 0.58. Their density-of-states mass, with all bands and valleys, is 1.23 mₑ. Two bands meet at the edge.", "With a gap under 0.1 eV the masses are unsure, since a slight error in the levels could close it, or change a light mass greatly."]}, "run_times": {"this_property": ["r²SCAN single point with band energies (8 atoms, 245 k-points, bands at 38 k-points): 27 s on 4 vCPUs (AMD EPYC).", "r²SCAN single point with band energies, 5 runs (8 atoms, 245 k-points): from 10 s (bands at 161 k-points) to 23 s (bands at 320 k-points) on 16 vCPUs, summing to 89 s.", "BoltzTraP2, band interpolation and Boltzmann transport (8 atoms, 4 bands, 668 irreducible k-points): 17 s on 4 vCPUs (AMD EPYC).", "Together these used 27 vCPU-minutes."]}}